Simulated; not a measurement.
{"formula": "Ba5Si8O21", "space_group": "C2/c", "property": "Seebeck coefficient against doping and temperature", "of": {"carriers": "holes"}, "method": {"name": "Boltzmann equation at a constant relaxation time, on HSE06's bands without spin–orbit coupling, as our own script fitted them to its levels and r²SCAN's", "program": "The DFT code and BoltzTraP2 26.3.1", "known_error": "In our only tests with gaps over 1 eV in r²SCAN, on three oxides and TiCoSb, whose gaps reach 2.2 eV, it fell short of all 14 measured coefficients, typically by a third. Those tests were with spin–orbit coupling. Our checks add no k-points between the lines that a note describes, so a value can occasionally be off by several times what they show, above all where many bands cross near an edge, as in a supercell."}, "notes": ["Each mass is that of one parabolic band with as many holes and the same conductivity or Seebeck coefficient.", "The values without an axis are for grains of all orientations side by side. In so low a symmetry the axes are the conductivity's principal ones, which are found anew at each doping and temperature.", "While one sign of carrier conducts, the coefficient depends on how the relaxation time changes with energy, and not on its length. The second set of values has scattering in proportion to the density of states, which in doped crystals missed measurements by more, nearly always falling short, and sometimes had the wrong sign.", "Doping only moves the Fermi level in the static crystal's bands, which is crude at 10²¹ per cm³. Phonon drag and polarons are left out, and whether the crystal can be so doped or so heated isn't calculated.", "The remaining notes are on the crystal's structure and ground state.", "The gap in r²SCAN is typically 20 to 30% too narrow, by our tests."], "caution": "Some of these results are doubtful; see the notes after them.", "values": {"net_doping_per_cm3": [1e+18, 1e+19, 1e+20, 1e+21], "seebeck_coefficient_microvolt_per_K": {"300 K": [699, 500, 301, 97], "600 K": [774, 575, 377, 187], "900 K": [820, 622, 424, 230]}, "seebeck_coefficient_with_scattering_by_density_of_states_microvolt_per_K": {"300 K": [687, 488, 290, 93], "600 K": [792, 594, 397, 215], "900 K": [843, 644, 447, 253]}, "seebeck_coefficient_by_axis_microvolt_per_K": {"best conducting": {"300 K": [696, 497, 298, 85], "600 K": [746, 547, 349, 151], "900 K": [791, 593, 395, 201]}, "second": {"300 K": [723, 525, 328, 150], "600 K": [836, 638, 440, 249], "900 K": [857, 659, 460, 259]}, "third": {"300 K": [null, null, null, null], "600 K": [null, null, null, null], "900 K": [null, null, null, null]}}, "conductivity_over_relaxation_time_1e18_per_ohm_m_s": {"300 K": [0.00038, 0.0038, 0.037, 0.25], "600 K": [0.00022, 0.0022, 0.022, 0.19], "900 K": [0.00019, 0.0019, 0.018, 0.17]}, "conductivity_over_relaxation_time_by_axis_1e18_per_ohm_m_s": {"best conducting": {"300 K": [0.00081, 0.0081, 0.078, 0.54], "600 K": [0.00041, 0.0041, 0.04, 0.33], "900 K": [0.0003, 0.003, 0.03, 0.26]}, "second": {"300 K": [0.00024, 0.0024, 0.023, 0.17], "600 K": [0.00021, 0.0021, 0.021, 0.21], "900 K": [0.00023, 0.0023, 0.023, 0.24]}, "third": {"300 K": [null, null, null, null], "600 K": [null, null, null, null], "900 K": [null, null, null, null]}}, "fermi_level_below_the_valence_band_top_eV": {"300 K": [-0.18, -0.12, -0.06, 0.01], "600 K": [-0.4, -0.28, -0.16, -0.03], "900 K": [-0.62, -0.44, -0.26, -0.07]}, "conductivity_mass_in_electron_masses": {"300 K": [74, 74, 77, 110], "600 K": [130, 130, 130, 150], "900 K": [150, 150, 150, 160]}, "seebeck_mass_in_electron_masses": {"300 K": [4.9, 4.9, 4.8, 3.5], "600 K": [4.4, 4.4, 4.4, 4.3], "900 K": [4.2, 4.2, 4.2, 4.1]}, "highest_power_factor_over_relaxation_time_1e10_W_per_m_K2_s": {"300 K": 0.43, "600 K": 0.66, "900 K": 0.92}, "doping_at_that_power_factor_per_cm3": {"300 K": 3e+20, "600 K": 1e+21, "900 K": 1e+21}, "seebeck_coefficient_at_that_power_factor_microvolt_per_K": {"300 K": 200, "600 K": 187, "900 K": 230}, "gap_of_these_bands_eV": 6.3}, "structure": {"cell": {"a": 32.902, "b": 4.706, "c": 13.919, "beta": 98.02}, "sites": [["Ba", "4a", 0, 0, 0], ["Ba", "8f", 0.1119, 0.4835, 0.4445], ["Ba", "8f", 0.2181, 0.02, 0.8836], ["Si", "8f", 0.0494, 0.0774, 0.777], ["Si", "8f", 0.0714, 0.4271, 0.1608], ["Si", "8f", 0.1651, 0.4393, 0.209], ["Si", "8f", 0.193, 0.0592, 0.6012], ["O", "4e", 0, 0.9452, 0.25], ["O", "8f", 0.0435, 0.5032, 0.0624], ["O", "8f", 0.0627, 0.4083, 0.7598], ["O", "8f", 0.0649, 0.0086, 0.3859], ["O", "8f", 0.0676, 0.0921, 0.1896], ["O", "8f", 0.1194, 0.4802, 0.1466], ["O", "8f", 0.1599, -0.0234, 0.0062], ["O", "8f", 0.1677, 0.5139, 0.3204], ["O", "8f", 0.18, 0.1109, 0.1971], ["O", "8f", 0.1957, 0.3882, 0.6458], ["O", "8f", 0.2388, -0.0089, 0.581]], "relaxed_in": "r²SCAN", "starting_structure": "a measured one from the Crystallography Open Database"}, "ground_state": {"method": "r²SCAN", "program": "dft", "energy_above_hull_meV_per_atom": 4, "magnetic_order": "none"}, "notes_on_the_results": {"notes": ["The holes are so heavy that they may hop rather than move in bands, which the calculation assumes.", "The bands are r²SCAN's, corrected by a fit to HSE06's own levels at 36 k-points. Near the edges the fit misses a point that is left out of it by about 1 meV, on average.", "The bands have a gap of 6.30 eV, against a gap of 5.22 eV in r²SCAN.", "These bands leave out spin–orbit coupling, which in so large a cell could need more than the 108 GiB of memory that we gave a run. It would change the coefficient wherever it splits or moves a band's edge. In the DFT code's r²SCAN, the bands have a gap of 5.22 eV with it, and a gap of 5.22 eV without.", "The sums count the calculated bands' states within 1.2 eV of the band edges, with BoltzTraP2's limit on the Fermi function's argument (fd._FD_XMAX) set to 60. For the second set, our script finds the mean squared velocity at each energy in bins of 0.005 meV, on up to eight randomly shifted k-meshes.", "BoltzTraP2 interpolated the bands from 329 k-points that symmetry leaves distinct, and misses further points near the edges by about 1 meV. The crystal's lattice planes lie up to 16.3 Å apart, so each k-point near a band edge was put on a line of 16 across the zone, at right angles to those planes. As a check, the sums were repeated with lines of half as many, and with a Fourier series that is smoother from one line to the next, each time with other random shifts. That changes the given tables of Seebeck coefficients and conductivities by 4% or less, with a coefficient's size taken as at least 86 μV/K and at most 500. Any that it changes by over 5%, or doesn't give, is null, as is an axis's coefficient wherever its conductivity is. So is any mass or power factor that rests on one, or itself changes by over 10%, or whose best doping isn't settled.", "The highest power factor is sought among the dopings of 10¹⁷ to 10²¹ per cm³ that give the coefficient the carriers' own sign, and leave the Fermi level within 0.5 eV of the gap. At 600 and 900 K it is still rising at one of those limits."]}, "run_times": {"this_property": ["r²SCAN single point with band energies, 4 runs (68 atoms, 10 k-points): from 21 s (bands at 6 k-points) to 66 s (bands at 49 k-points) on 16 vCPUs (AMD EPYC), summing to 2.7 min.", "Gaussian-process model of a hybrid's correction to the bands, 3 runs: 1 to 3 s each on 4 vCPUs (AMD EPYC), summing to 5 s.", "HSE06 single point with band energies, 5 runs (68 atoms, 10 k-points, bands at 6 k-points, light settings): 47 to 64 s each on 32 vCPUs (AMD EPYC), summing to 4.5 min.", "r²SCAN single point with band energies, 4 runs (68 atoms, 10 k-points): from 49 s (bands at 61 k-points) to 4.0 min (bands at 62 k-points) on 16 vCPUs (Intel Xeon), summing to 10 min.", "BoltzTraP2, band interpolation and Boltzmann transport, 3 runs (68 atoms, 42 bands): from 19 s (169 irreducible k-points) to 39 s (329 irreducible k-points) on 4 vCPUs (AMD EPYC), summing to 95 s.", "Together these used 6.0 vCPU-hours."]}}